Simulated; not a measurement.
{"fragment": "CH3C(C)CHC(C)CH2", "formula": "C7H6", "face": "Ru(10-15)", "about": "Part of a network of reactions for the thermal atomic layer deposition of Ru on itself. The slab was cut from the crystal at rev-vdW-DF2's lattice (a = 2.711, c = 4.276 Å), and is 7.2 Å thick, with its lowest 50% of atoms held. It has narrow (0001) terraces, between steps of both close-packed sorts. In rev-vdW-DF2's tests of this slab with Cl, CO and an adatom, a finer k-mesh than the energies' moved an energy of adsorption by up to 0.01 eV (0.6%), a wider cell (where the site was the same) by 0.01 eV (0.6%), and more held layers by 0.13 eV (7.0%), where the percentages are of those energies' mean size.", "method": "Plane-wave PAW DFT. rev-vdW-DF2 made the structures and vibrations, from starts that learned potentials proposed, and r²SCAN+rVV10, optB88-vdW and RPBE are single points on those structures. optB88-vdW is close kin to rev-vdW-DF2, so their agreement shows little, and RPBE has no dispersion, so it binds large fragments too weakly. A star marks what is adsorbed. Each fragment is alone in its cell on a clean face, where a film that grows is crowded and rough. Energies are electronic, with no zero-point energy unless they say so. The slab is Ru80, with its lowest 40 atoms held, in a cell of 1.35 nm² by 22.5 Å, with a dipole correction. Its k-mesh is 2×2 shifted for structures and 3×3 for energies, which are extrapolated from a Gaussian smearing of 0.2 eV. Each energy had a search for lower electronic states. rev-vdW-DF2's also tested for a magnet, and the other methods have spin only where it found one. Free molecules and solids were relaxed in rev-vdW-DF2 too, in cells and meshes of their own, and each method has one cutoff for them and the slab. Atoms count as bonded within 1.22 times the sum of their covalent radii plus 0.1 Å, and hollows of different stacking aren't told apart. Wavenumbers are with the slab held still, so by the reduced mass the stretch of a bond to one of its atoms is too low, by up to about half where that atom is much the lighter.", "search": "The learned potential PET-MAD relaxed 112 starts, which were made by docking it at random sites. It then tried 96 changes to the lowest. Another learned potential relaxed 144 more starts. DFT relaxed 3 of the proposed structures.", "known_errors": ["Against 9 binding energies of H, O and small molecules on Ru, Rh and Ir, derived from measurements, the mean absolute error was 0.33 eV (29% of the mean size) in rev-vdW-DF2, 0.49 (43%) in r²SCAN+rVV10, 0.33 (29%) in optB88-vdW and 0.29 (25%) in RPBE. In rev-vdW-DF2, all of them were too strong. RPBE's error is mostly that of NH₃ and two alkanes, which it binds too weakly or not at all. In rev-vdW-DF2, 7 differences between them of over 0.2 eV (0.61 on average) were 25% off, and 100% had the right sign. So rev-vdW-DF2 missed our pass mark (0.2 eV and 25%, with differences under 50% off and 85% right in sign). Trends between faces are barely tested. No measured case had a halogen, a precursor or a large ligand, or was on Mo or a compound.", "A random 75 early fragments were searched again, about three times as hard and from another seed. In rev-vdW-DF2 that found a state over 0.1 eV lower (3% of a mean formation energy) in 6 of them, by at most 0.8 eV. The larger ones among them had had about 50 to 65 starts on PET-MAD, where later ones have 112."], "first_starts_that_became_something_else_on_PET-MAD": {"cyclo[C(CH3)CCH(C(C)(CH2))]*": 4, "cyclo[C(CH2)CCC(CH3)CH]*": 2, "CH3C(C)CHCCCH2*": 2, "[C][C]1([CH2])[C]2[C]([CH3])[CH]21*": 1, "others": 3}, "formation_energy_eV": {"reaction": "7 CH4(g) → CH3C(C)CHC(C)CH2* + 11 H2(g)", "rev-vdW-DF2": 4.29, "r²SCAN+rVV10": 4.89, "optB88-vdW": 4.55, "RPBE": 7.06, "range": "2.77 eV, 53% of their mean size (0.60 eV without RPBE)", "signs": "agree"}, "in_rev-vdW-DF2": {"bonded": "C to 3 Ru (×2); C to 2 Ru (×2); C to 1 Ru (×2); H to 1 Ru", "bonds_to_the_slab_Å": {"C1–Ru(s)": [2.02, 2.04, 2.05], "C2–Ru(s)": [2.49, 2.52], "C3–Ru(s)": [2.14], "C6–Ru(s)": [2.15], "C8–Ru(s)": [2.49, 2.52], "C9–Ru(s)": [2.03, 2.04, 2.06], "H12–Ru(s)": [1.97]}, "own_bonds_Å": {"C1–C2": 1.46, "C2–C3": 1.46, "C2–C6": 1.46, "C6–C8": 1.45, "C8–C9": 1.45, "C8–C10": 1.51, "C10–H12": 1.16}, "bader_charge_e": -1.24, "bader_charges_e": {"C1": -0.48, "C2": -0.06, "C3": -0.17, "C6": -0.13, "C8": -0.08, "C9": -0.48, "C10": -0.02}, "work_function_eV": {"clean": 4.87, "with_it": 4.36}, "d_band_centre_of_the_bonded_atoms_when_clean_eV": -1.45, "largest_move_of_a_slab_atom_Å": 0.14, "wavenumbers_cm-1": "137 154 171 229 262 313 353 367 401 439 463 487 530 555 580 632 658 793 887 889 922 960 997 1020 1118 1183 1235 1268 1318 1355 1384 1393 1484 2267 2952 2979 3033 3038 3061", "poses_and_their_eV_above_it_on_the_structures_mesh": [["C to 3 Ru (×2); C to 2 Ru (×2); C to 1 Ru (×2); H to 1 Ru", 0.0], ["C to 3 Ru (×2); C to 2 Ru; C to 1 Ru (×2)", 0.06], ["C to 3 Ru (×2); C to 1 Ru (×3)", 0.62]], "structure_Å": "C1 0.00 0.00 -0.03; C2 0.90 0.19 1.10; C3 1.54 -0.99 1.68; H4 2.14 -0.82 2.58; H5 0.92 -1.89 1.71; C6 1.19 1.52 1.62; H7 1.71 1.56 2.58; C8 0.61 2.76 1.13; C9 -0.27 2.79 -0.02; C10 0.70 3.98 2.02; H11 -0.30 4.42 2.16; H12 1.28 4.90 1.62; H13 1.17 3.75 2.99; Ru(s) 0.17 1.43 -1.49; Ru(s) 0.47 -1.32 -1.49; Ru(s) -1.94 -0.18 -0.62; Ru(s) 2.49 1.68 -0.09; Ru(s) 2.76 -1.03 -0.08; Ru(s) 2.12 4.38 -0.08; Ru(s) -0.13 4.17 -1.50; Ru(s) -2.23 2.56 -0.62"}, "run_times": ["a search for a fragment's poses with the learned potential PET-MAD (93 atoms): 752 s on 16 vCPUs (Intel Xeon).", "relaxations with a learned potential, and not DFT (93 atoms): 33 s on one shared H100.", "rev-vdW-DF2 relaxation of a slab, 4 runs (80 to 93 atoms): 45 to 253 s each on 16 vCPUs (AMD EPYC, Intel Xeon).", "rev-vdW-DF2 single point on a slab, with a search for lower electronic states, 4 runs (80 to 93 atoms): 29 to 1,333 s each on 16 vCPUs (AMD EPYC, Intel Xeon).", "r²SCAN+rVV10 single point on a slab, with a search for lower electronic states, 2 runs (80 to 93 atoms): 156 to 208 s each on 16 vCPUs (AMD EPYC).", "optB88-vdW single point on a slab, with a search for lower electronic states, 2 runs (80 to 93 atoms): 54 to 73 s each on 16 vCPUs (AMD EPYC).", "RPBE single point on a slab, with a search for lower electronic states, 2 runs (80 to 93 atoms): 37 to 58 s each on 16 vCPUs (AMD EPYC).", "rev-vdW-DF2 force constants of an adsorbate by finite differences in the DFT code, 3 runs (93 atoms): 532 to 666 s each on 16 vCPUs (AMD EPYC)."]}